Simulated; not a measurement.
{"formula": "Cs2Li2TiO4", "space_group": "P-1", "property": "Seebeck coefficient against doping and temperature", "of": {"carriers": "electrons"}, "method": {"name": "Boltzmann equation at a constant relaxation time, on r²SCAN's bands with spin–orbit coupling", "program": "The DFT code and BoltzTraP2 26.3.1", "known_error": "In our only tests with gaps over 1 eV in r²SCAN, on three oxides and TiCoSb, whose gaps reach 2.2 eV, it fell short of all 14 measured coefficients, typically by a third. Our checks add no k-points between the lines that a note describes, so a value can occasionally be off by several times what they show, above all where many bands cross near an edge, as in a supercell."}, "notes": ["Each mass is that of one parabolic band with as many electrons and the same conductivity or Seebeck coefficient.", "The values without an axis are for grains of all orientations side by side. In so low a symmetry the axes are the conductivity's principal ones, which are found anew at each doping and temperature.", "While one sign of carrier conducts, the coefficient depends on how the relaxation time changes with energy, and not on its length. The second set of values has scattering in proportion to the density of states, which in doped crystals missed measurements by more, nearly always falling short, and sometimes had the wrong sign.", "The highest power factor is sought among the dopings of 10¹⁷ to 10²¹ per cm³ that give the coefficient the carriers' own sign, and leave the Fermi level within 0.5 eV of the gap.", "Doping only moves the Fermi level in the static crystal's bands, which is crude at 10²¹ per cm³. Phonon drag and polarons are left out, and whether the crystal can be so doped or so heated isn't calculated.", "The remaining notes are on the crystal's structure and ground state.", "In a wide-gap oxide of Ti, V, Nb, Ta, Mo or W, the gap in r²SCAN is typically 0 to 15% below the measured edge of absorption, by our tests."], "values": {"net_doping_per_cm3": [1e+18, 1e+19, 1e+20, 1e+21], "seebeck_coefficient_microvolt_per_K": {"300 K": [-446, -253, -93, -21], "600 K": [-541, -344, -163, -48], "900 K": [-606, -409, -220, -79]}, "seebeck_coefficient_with_scattering_by_density_of_states_microvolt_per_K": {"300 K": [-395, -203, -52, 35], "600 K": [-480, -283, -101, 38], "900 K": [-537, -339, -149, 12]}, "seebeck_coefficient_by_axis_microvolt_per_K": {"best conducting": {"300 K": [-449, -256, -97, -27], "600 K": [-547, -351, -170, -54], "900 K": [-613, -416, -228, -83]}, "second": {"300 K": [-447, -254, -95, -18], "600 K": [-543, -347, -166, -48], "900 K": [-609, -412, -223, -80]}, "third": {"300 K": [-440, -246, -83, -1], "600 K": [-524, -327, -142, -26], "900 K": [-583, -385, -196, -60]}}, "conductivity_over_relaxation_time_1e18_per_ohm_m_s": {"300 K": [0.04, 0.39, 3.6, 17], "600 K": [0.034, 0.34, 3.1, 15], "900 K": [0.025, 0.25, 2.3, 12]}, "conductivity_over_relaxation_time_by_axis_1e18_per_ohm_m_s": {"best conducting": {"300 K": [0.054, 0.53, 5.0, 28], "600 K": [0.048, 0.48, 4.4, 24], "900 K": [0.037, 0.37, 3.4, 19]}, "second": {"300 K": [0.037, 0.37, 3.4, 16], "600 K": [0.032, 0.32, 2.9, 15], "900 K": [0.024, 0.24, 2.2, 12]}, "third": {"300 K": [0.028, 0.27, 2.3, 5.9], "600 K": [0.022, 0.22, 1.9, 5.9], "900 K": [0.015, 0.15, 1.3, 5.2]}}, "fermi_level_above_the_conduction_band_bottom_eV": {"300 K": [-0.07, 0.0, 0.1, 0.34], "600 K": [-0.2, -0.08, 0.07, 0.3], "900 K": [-0.36, -0.18, 0.01, 0.26]}, "conductivity_mass_in_electron_masses": {"300 K": [0.71, 0.72, 0.79, 1.7], "600 K": [0.83, 0.83, 0.92, 1.9], "900 K": [1.1, 1.1, 1.2, 2.3]}, "seebeck_mass_in_electron_masses": {"300 K": [0.69, 0.69, 0.72, 0.7], "600 K": [0.72, 0.72, 0.74, 0.81], "900 K": [0.8, 0.8, 0.82, 0.91]}, "highest_power_factor_over_relaxation_time_1e10_W_per_m_K2_s": {"300 K": 3.3, "600 K": 8.2, "900 K": 12}, "doping_at_that_power_factor_per_cm3": {"300 K": 5e+19, "600 K": 1e+20, "900 K": 2e+20}, "seebeck_coefficient_at_that_power_factor_microvolt_per_K": {"300 K": -136, "600 K": -152, "900 K": -168}, "gap_of_these_bands_eV": 4.71}, "structure": {"cell": {"a": 5.795, "b": 5.903, "c": 9.387, "alpha": 83.46, "beta": 74.31, "gamma": 86.66}, "sites": [["Cs", "2i", 0.0308, 0.1474, 0.2831], ["Cs", "2i", 0.2831, 0.7262, 0.0147], ["Li", "2i", 0.1932, 0.5846, 0.4248], ["Li", "2i", 0.4299, 0.1793, 0.4402], ["Ti", "2i", 0.36, 0.3189, 0.7099], ["O", "2i", 0.13, 0.3619, 0.6047], ["O", "2i", 0.2389, 0.2047, 0.8987], ["O", "2i", 0.4038, 0.8626, 0.4021], ["O", "2i", 0.4767, 0.4265, 0.291]], "relaxed_in": "r²SCAN", "starting_structure": "a calculated one from the Materials Project"}, "ground_state": {"method": "r²SCAN", "program": "dft", "energy_above_hull_meV_per_atom": 0, "magnetic_order": "none"}, "notes_on_the_results": {"notes": ["The bands have a gap of 4.71 eV, against a gap of 4.71 eV without spin–orbit coupling.", "Within 0.3 eV of their bottom, the conduction bands have minima at Γ (one valley).", "The sums count the calculated bands' states within 1.2 eV of the band edges, with BoltzTraP2's limit on the Fermi function's argument (fd._FD_XMAX) set to 60. For the second set, our script finds the mean squared velocity at each energy in bins of 0.005 meV, on up to eight randomly shifted k-meshes.", "BoltzTraP2 interpolated the bands from 1,042 k-points that symmetry leaves distinct, and misses further points near the edges by about 1 meV. The crystal's lattice planes lie up to 9.0 Å apart, so each k-point near a band edge was put on a line of 16 across the zone, at right angles to those planes. As a check, the sums were repeated with lines of half as many, and with a Fourier series that is smoother from one line to the next, each time with other random shifts. That changes the given tables of Seebeck coefficients and conductivities by 1% or less, with a coefficient's size taken as at least 86 μV/K and at most 500."]}, "run_times": {"this_property": ["r²SCAN+SOC single point with band energies, 3 runs (18 atoms, 36 k-points): from 19 s (bands at 20 k-points) to 43 s (bands at 93 k-points) on 16 vCPUs (AMD EPYC), summing to 99 s.", "r²SCAN+SOC single point with band energies, 4 runs (18 atoms, 36 k-points, bands at 226 k-points): 3.0 to 3.5 min each on 16 vCPUs (Intel Xeon), summing to 13 min.", "BoltzTraP2, band interpolation and Boltzmann transport, 3 runs (18 atoms, 19 bands): from 34 s (522 irreducible k-points) to 58 s (1,042 irreducible k-points) on 4 vCPUs (AMD EPYC), summing to 2.2 min.", "BoltzTraP2, band interpolation and search for valleys (18 atoms, 19 bands, 144 irreducible k-points): 3 s on 4 vCPUs (Intel Xeon).", "Together these used 4.1 vCPU-hours."]}}